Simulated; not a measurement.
{"formula": "Cs3Pu2Cl9", "space_group": "R-3c", "property": "relaxed structure and formation energy", "method": {"name": "r²SCAN+U (U = 1 eV on Pu)", "program": "dft", "known_error": "On 18 oxides and halides of Np and Pu in our tests, each left out of the fit of its elements' energies, it missed measured formation enthalpies by 0.04 eV per atom on average, but, partly against estimated enthalpies, it put some halides 0.05 to 0.27 too low."}, "notes": ["A learned potential took the relaxation's first steps, and DFT finished it. No distortion of lower symmetry was looked for, except any that an order of spins or orbitals brings, so the crystal may be unstable against one.", "The values with spin–orbit coupling rest on a further run, with no atom moved and the spins started along c. All the others leave it out.", "The hull is built from a list of measured and predicted phases of these elements, in the same method. Most of those were relaxed by a learned potential and then loosely by DFT, which in a few left the potential's cell as it was.", "The energies of the metals with a U, and of O₂, F₂ and Cl₂, each have a shift that is fitted to measured formation enthalpies.", "The density takes Pu's mass number as 244.", "A label such as Cl1 counts that element's sites, in the structure's order.", "The formation energy is relative to bcc Cs, Pu's fitted energy and Cl₂'s fitted energy.", "Our list of phases has no other structure of this formula, so none was compared.", "The moments on plutonium are the spins alone, without the orbital moment, which opposes the spin and is usually as large or larger. The real moments on plutonium, and their order, may be quite different, or they may vanish. With five 5f electrons plutonium's real moment is about 1 μB at most, and with six it is zero, so a larger spin here doesn't mean a larger real moment.", "Plutonium has no stable isotope, so this crystal is radioactive.", "The formation energy isn't corrected for spin–orbit coupling.", "In our tests on NpO₂ and PuO₂, the gap in r²SCAN+U was 0.9 to 1.4 eV too narrow (against the measured gaps in McCleskey et al., J. Appl. Phys. 113, 013515, 2013).", "With spin–orbit coupling a gap in r²SCAN+U is usually too narrow, so it needn't be nearer the real one than the gap without.", "r²SCAN+U can choose the wrong magnetic order, or give one to a crystal that really has none."], "caution": "Some of these results are doubtful; see the notes after them.", "structure": {"cell": {"a": 13.335, "c": 18.53}, "sites": [["Cs", "18e", 0.337, 0, 0.25], ["Pu", "12c", 0, 0, 0.1453], ["Cl", "18e", 0.8459, 0, 0.25], ["Cl", "36f", 0.0088, 0.1831, 0.4166]], "relaxed_in": "r²SCAN+U (U = 1 eV on Pu)", "before_relaxation": {"source": "a calculated one from the Alexandria database", "space_group": "R-3c", "cell": {"a": 13.478, "c": 19.086}, "sites": [["Cs", "18e", 0.3401, 0, 0.25], ["Pu", "12c", 0, 0, 0.1505], ["Cl", "18e", 0.8481, 0, 0.25], ["Cl", "36f", 0.0081, 0.1789, 0.4123]]}}, "values": {"formation_energy_eV_per_atom": -2.41, "energy_above_hull_meV_per_atom": 7, "band_gap_eV": 1.92, "gap_is_direct": true, "least_direct_gap_eV": 1.92, "density_g_per_cm3": 4.21, "volume_Å3_per_atom": 33.97, "magnetic_order": "ferromagnetic", "kind_of_order_is_decided_in_this_method": false, "net_moment_μB_per_formula_unit": 10.0, "band_gap_with_spin_orbit_eV": 1.74, "dimensions_of_bonding": 3, "is_polar": false, "nearest_neighbours_Å": {"Pu–Cl": 2.65, "Cs–Cl": 3.7}, "neighbours": {"Cs": "12 Cl at 3.70 to 3.91 Å [CsCl₁₂ anticuboctahedron]", "Pu": "6 Cl (3 at 2.65 and 3 at 2.83 Å) [PuCl₆ octahedron, angles 78 to 103°]", "Cl1": "2 Pu at 2.83 Å (87° apart) and 4 Cs (2 at 3.89 and 2 at 3.90 Å)", "Cl2": "1 Pu at 2.65 Å and 4 Cs at 3.70 to 3.91 Å"}, "shortest_distances_of_other_pairs_Å": {"Pu–Pu": 3.88}, "lowest_mixture_of_other_formulas": [{"formula": "Cs3PuCl6", "space_group": "C2/c", "share_of_atoms": 0.714, "formation_energy_eV_per_atom": -2.399, "structure_is_by_analogy": true}, {"formula": "PuCl3", "space_group": "P6_3/m", "share_of_atoms": 0.286, "formation_energy_eV_per_atom": -2.461, "structure_is_from": "the Materials Project"}], "energy_above_that_mixture_meV_per_atom": 7}, "notes_on_the_results": {"notes": ["Through its 6 Cl, Pu shares a face with 1 Pu. That count leaves out Cs.", "The magnetic order is undecided, since the lowest states are too close to rank with confidence.", "An order of the f orbitals shifts atoms by up to 0.06 Å, which is averaged out in the structure that is given.", "Occupations of the f shells' natural orbitals, out of 1 for each spin, with U = 1 eV on Pu: Pu, majority 1.00, 0.99 × 4, 0.07, 0.06 and minority 0.04 × 2, 0.03, 0.02 × 3, 0.00. These 5f orbitals are found without spin–orbit coupling, which would mix them, so the real states are combinations of them.", "The electrons with a U may settle in several states, and this is the lowest that a search found in this cell. The orbitals with a U have less symmetry than the starting structure, and the atoms were free to follow.", "The band gap is direct, at the zone-boundary point k = (0, 0.5, 1). Both edges of the gap belong to the majority spin. The valence bands are as high at Γ, to within 0.01 eV. Here k is in the reciprocal axes of the conventional cell."]}, "run_times": {"relaxation_and_ground_state": ["The learned potential PET-OMat, first guess at the structure, which DFT may not use (28 atoms): 10 s on 4 vCPUs (AMD EPYC).", "r²SCAN+U single point, 17 runs (spin-polarised): from 31 s (28 atoms, 9 k-points, light settings) to 4.5 min (28 atoms, 12 k-points) on 16 vCPUs (Intel Xeon), summing to 25 min.", "r²SCAN+U search for the lowest filling of the orbitals, 3 runs (28 atoms, 4 k-points, spin-polarised, light settings): 96 s to 16 min each on 4 vCPUs (Intel Xeon), summing to 33 min.", "r²SCAN+U relaxation, 6 runs (28 atoms, spin-polarised): from 6.5 min (48 k-points, 2 steps) to 25 min (48 k-points, 3 steps) on 16 vCPUs (Intel Xeon), summing to 75 min.", "r²SCAN+U single point, with its SCF unconverged (28 atoms, 12 k-points, spin-polarised): 4.5 min on 16 vCPUs (Intel Xeon).", "r²SCAN+U single point with band energies, 3 runs (28 atoms, spin-polarised): from 85 s (8 k-points, bands at 14 k-points) to 5.8 min (48 k-points, bands at 48 k-points) on 16 vCPUs (Intel Xeon), summing to 12 min.", "r²SCAN+U+SOC single point with band energies (28 atoms, 8 k-points, bands at 14 k-points): 14 min on 16 vCPUs (Intel Xeon).", "r²SCAN+U+SOC single point with band energies (28 atoms, 8 k-points, with a search for the band edges over many further k-points): 1.7 h on 32 vCPUs (Intel Xeon).", "Together these used 90 vCPU-hours."]}}